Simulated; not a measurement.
{"formula": "LaCuTa2O7Cl", "space_group": "P4/mmm", "property": "altermagnetism and spin splitting", "method": {"name": "r²SCAN+U (U = 3 eV on Cu)", "program": "dft", "known_error": "Its classing of a given order agreed with a second analysis for all 137 antiferromagnets in our tests, so it is as sure as the calculated order and structure."}, "notes": ["In the calculated order, spins are opposed in half of the Cu–Cu pairs at 3.87 Å and in all at 5.47 Å. The real crystal's pattern can be another.", "The values leave out spin–orbit coupling.", "The remaining notes are on the crystal's structure and ground state.", "In our tests on ten oxides and oxychlorides of divalent Cu, the gap in r²SCAN with a U missed measured ones by 0.4 eV on average, and was from 1.0 too narrow to 0.4 too wide.", "r²SCAN+U can choose the wrong magnetic order, or give one to a crystal that really has none."], "values": {"is_altermagnet": false, "largest_spin_moment_within_a_sphere_μB": 0.68}, "measured": ["Measured on (CuCl)LaTa2O7 (phase not stated): ordered moment 0.69 μB (for Cu, neutron diffraction)."], "structure": {"cell": {"a": 3.867, "c": 11.772}, "sites": [["La", "1a", 0, 0, 0], ["Cu", "1d", 0.5, 0.5, 0.5], ["Ta", "2h", 0.5, 0.5, 0.1928], ["O", "1c", 0.5, 0.5, 0], ["O", "2h", 0.5, 0.5, 0.344], ["O", "4i", 0, 0.5, 0.1556], ["Cl", "1b", 0, 0, 0.5]], "relaxed_in": "r²SCAN+U (U = 3 eV on Cu)", "starting_structure": "a calculated one from the Materials Project"}, "ground_state": {"method": "r²SCAN+U", "program": "dft", "energy_above_hull_meV_per_atom": 52, "magnetic_order": "antiferromagnetic"}, "notes_on_the_results": {"notes": ["It isn't an altermagnet, since a translation takes one spin's atoms to the other's, which makes the two spins' bands the same at every k-point. None of the orders that were searched is one."]}}